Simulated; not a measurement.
{"formula": "MnO2", "space_group": "R-3m", "property": "effective masses", "method": {"name": "r²SCAN+U+rVV10 without spin–orbit coupling or phonons, as the bare bands' conductivity masses, averaged over each edge's carriers at 300 K", "program": "The DFT code and BoltzTraP2 26.3.1"}, "notes": ["A carrier's mass is the harmonic mean over directions.", "The distance to the next band is the least at one k-point, among the states within 0.1 eV of the edge.", "A density-of-states mass is that of one band with both spins which would hold as many carriers.", "The moments are held in their order, which a real crystal may have lost at 300 K. Another order, even of nearly the same energy, can halve or double a heavy mass.", "These masses can depend strongly on the U, and with the same U two codes differed by a quarter in one of our tests. Real carriers in such a crystal may hop as small polarons, which are left out.", "Coordinates of k are in the reciprocal axes of the conventional cell.", "The remaining notes are on the crystal's structure and ground state.", "In our tests on oxides, the gap in r²SCAN with a U missed measured ones by 0.5 eV on average, and was about as often too wide as too narrow.", "r²SCAN+U+rVV10 can choose the wrong magnetic order, or give one to a crystal that really has none."], "caution": "Some of these results are doubtful; see the notes after them.", "structure": {"cell": {"a": 2.863, "c": 26.515}, "sites": [["Mn", "6c", 0, 0, 0.0835], ["O", "6c", 0, 0, 0.2142], ["O", "6c", 0, 0, 0.3811]], "relaxed_in": "r²SCAN+U+rVV10 (U = 1.7 eV on Mn)", "starting_structure": "a calculated one from the Open Quantum Materials Database"}, "values": {"electron_mass_mₑ": 0.97, "electron_masses_by_direction_mₑ": {"in the ab plane": 0.84, "along c": 1.4}, "electron_density_of_states_mass_mₑ": 2.0, "effective_density_of_conduction_states_at_300_K_per_cm3": 7.3e+19, "conduction_bottom_at": "near k = (0, 0.3, 1.12)", "distance_to_the_next_conduction_band_of_its_spin_eV": 0.36, "distance_to_the_conduction_bottom_of_the_other_spin_eV": 0.63, "hole_mass_mₑ": 4.2, "hole_masses_by_direction_mₑ": {"in the ab plane": 3.1, "along c": 17}, "hole_density_of_states_mass_mₑ": 13, "effective_density_of_valence_states_at_300_K_per_cm3": 1.1e+21, "valence_top_at": "near k = (0.04, 0.11, 0.21)", "distance_to_the_next_valence_band_of_its_spin_eV": 0.01, "distance_to_the_valence_top_of_the_other_spin_eV": 0.19}, "ground_state": {"method": "r²SCAN+U+rVV10", "program": "dft", "energy_above_hull_meV_per_atom": 73, "magnetic_order": "ferromagnetic", "kind_of_order_is_decided_in_this_method": false}, "notes_on_the_results": {"notes": ["The conduction band comes within 0.02 eV of its bottom at a point near k = (0, 0.3, 1.1) too.", "The valence band comes within 0.02 eV of its top at a point near k = (0, 0.14, 0.86) too.", "HSE06 puts the valence top near k = (0.11, 0.09, 0.22), so the holes' masses may differ from these.", "The remaining notes are on the crystal's structure and ground state.", "The crystal's relaxation began in space group P-1 with 6 atoms in the primitive cell, and ended within 0.03 Å of the higher symmetry of space group R-3m.", "The crystal lies 73 meV per atom above another structure of this formula, a measured one (COD 1514234) in space group P4_2/mnm.", "The magnetic order is undecided, since the lowest states are too close to rank with confidence.", "The gap depends on the order: in r²SCAN+U+rVV10 and on the same k-points, another state, with opposed spins and no net moment, has a gap that is 0.14 eV wider."], "on_the_method": {"known_error": "We have no test on magnets or on bands as narrow as its holes', whose masses depend strongly on the functional and the U, and whose real carriers often hop as small polarons."}}, "run_times": {"this_property": ["r²SCAN+U+rVV10 single point with band energies, 6 runs (6 atoms, 728 k-points, spin-polarised): from 7 s (bands at 292 k-points) to 13 s (bands at 320 k-points) on 16 vCPUs, summing to 61 s.", "BoltzTraP2, band interpolation and Boltzmann transport (6 atoms, 6 bands, 659 irreducible k-points): 30 s on 4 vCPUs (Intel Xeon).", "Together these used 18 vCPU-minutes."]}}